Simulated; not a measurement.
{"formula": "Sr2SnO4", "space_group": "I4/mmm", "property": "Seebeck coefficient against doping and temperature", "of": {"carriers": "holes"}, "method": {"name": "Boltzmann equation at a constant relaxation time, on r²SCAN's bands with spin–orbit coupling", "program": "The DFT code and BoltzTraP2 26.3.1"}, "notes": ["BoltzTraP2 interpolated the bands from 117 k-points that symmetry leaves distinct, and misses further points near the edges by about 1 meV.", "Each mass is that of one parabolic band with as many holes and the same conductivity or Seebeck coefficient.", "The values without an axis are for grains of all orientations side by side.", "While one sign of carrier conducts, the coefficient depends on how the relaxation time changes with energy, and not on its length. The second set of values has scattering in proportion to the density of states, which in doped crystals missed measurements by more, nearly always falling short, and sometimes had the wrong sign.", "Doping only moves the Fermi level in the static crystal's bands, which is crude at 10²¹ per cm³. Phonon drag and polarons are left out, and whether the crystal can be so doped or so heated isn't calculated.", "The remaining notes are on the crystal's structure and ground state.", "The gap in r²SCAN is typically 20 to 30% too narrow, by our tests."], "caution": "Some of these results are doubtful; see the notes after them.", "structure": {"cell": {"a": 4.057, "c": 12.622}, "sites": [["Sr", "4e", 0, 0, 0.3537], ["Sn", "2a", 0, 0, 0], ["O", "4c", 0, 0.5, 0], ["O", "4e", 0, 0, 0.1633]], "relaxed_in": "r²SCAN", "starting_structure": "a calculated one from the Materials Project"}, "values": {"net_doping_per_cm3": [1e+18, 1e+19, 1e+20, 1e+21], "seebeck_coefficient_microvolt_per_K": {"300 K": [642, 444, 252, 87], "600 K": [726, 528, 330, 142], "900 K": [780, 582, 384, 193]}, "seebeck_coefficient_with_scattering_by_density_of_states_microvolt_per_K": {"300 K": [582, 384, 196, 46], "600 K": [671, 473, 276, 90], "900 K": [724, 526, 328, 134]}, "seebeck_coefficient_by_axis_microvolt_per_K": {"a": {"300 K": [641, 443, 250, 83], "600 K": [726, 528, 331, 146], "900 K": [789, 591, 394, 205]}, "c": {"300 K": [642, 444, 253, 90], "600 K": [726, 527, 330, 140], "900 K": [774, 575, 377, 184]}}, "conductivity_over_relaxation_time_1e18_per_ohm_m_s": {"300 K": [0.017, 0.17, 1.7, 15], "600 K": [0.013, 0.13, 1.3, 11], "900 K": [0.0087, 0.087, 0.85, 7.4]}, "conductivity_over_relaxation_time_by_axis_1e18_per_ohm_m_s": {"a": {"300 K": [0.011, 0.11, 1.1, 9.2], "600 K": [0.0083, 0.083, 0.81, 6.8], "900 K": [0.0057, 0.057, 0.56, 4.9]}, "c": {"300 K": [0.029, 0.29, 2.9, 26], "600 K": [0.022, 0.22, 2.2, 18], "900 K": [0.015, 0.15, 1.4, 12]}}, "fermi_level_below_the_valence_band_top_eV": {"300 K": [-0.13, -0.07, 0.0, 0.1], "600 K": [-0.32, -0.2, -0.08, 0.06], "900 K": [-0.55, -0.37, -0.19, 0.0]}, "conductivity_mass_in_electron_masses": {"300 K": [1.6, 1.6, 1.7, 1.9], "600 K": [2.2, 2.2, 2.2, 2.7], "900 K": [3.2, 3.3, 3.3, 3.8]}, "seebeck_mass_in_electron_masses": {"300 K": [3.2, 3.2, 3.2, 3.1], "600 K": [3.0, 3.0, 3.0, 2.8], "900 K": [3.1, 3.1, 3.1, 3.0]}, "highest_power_factor_over_relaxation_time_1e10_W_per_m_K2_s": {"300 K": 14, "600 K": 23, "900 K": 28}, "doping_at_that_power_factor_per_cm3": {"300 K": 4e+20, "600 K": 6e+20, "900 K": 1e+21}, "seebeck_coefficient_at_that_power_factor_microvolt_per_K": {"300 K": 148, "600 K": 181, "900 K": 193}, "gap_of_these_bands_eV": 3.59}, "ground_state": {"method": "r²SCAN", "program": "dft", "energy_above_hull_meV_per_atom": 6, "magnetic_order": "none"}, "notes_on_the_results": {"notes": ["The bands have a gap of 3.59 eV, against a gap of 3.58 eV without spin–orbit coupling.", "Within 0.3 eV of their top, the valence bands have maxima at the zone-boundary point k = (0.5, 0.5, 0) (2 valleys). Here k is in the reciprocal axes of the conventional cell. Valleys with a barrier of under 15 meV between them count as one.", "The highest power factor is sought among the dopings of 10¹⁷ to 10²¹ per cm³ that give the coefficient the carriers' own sign, and leave the Fermi level within 0.5 eV of the gap. At 900 K it is still rising at one of those limits.", "The remaining notes are on the crystal's structure and ground state.", "The crystal lies 6 meV per atom above another structure of this formula, one from the Materials Project in space group P4_2/ncm."], "on_the_method": {"known_error": "In our only tests with gaps over 1 eV in r²SCAN, on three oxides and TiCoSb, whose gaps reach 2.2 eV, it fell short of all 14 measured coefficients, typically by a third."}}, "run_times": {"this_property": ["r²SCAN+SOC single point with band energies, 2 runs (7 atoms, 100 k-points): 8 s (bands at 48 k-points) and 9 s (bands at 90 k-points) on 16 vCPUs (AMD EPYC).", "r²SCAN+SOC single point with band energies (7 atoms, 100 k-points, bands at 19 k-points): 10 s on 4 vCPUs (AMD EPYC).", "BoltzTraP2, band interpolation and Boltzmann transport (7 atoms, 8 bands, 117 irreducible k-points): 5 s on 4 vCPUs (Intel Xeon).", "BoltzTraP2, band interpolation and search for valleys (7 atoms, 8 bands, 117 irreducible k-points): 2 s on 4 vCPUs (Intel Xeon).", "Together these used 5.7 vCPU-minutes."]}}